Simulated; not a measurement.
{"formula": "ZrAg2", "space_group": "Cmcm", "property": "Bader charges", "method": {"name": "r²SCAN, with Bader's analysis of the density", "program": "our DFT code", "known_error": "In our tests on over 100 crystals, our DFT code's and VASP's mean charges of an element differed by 0.01 e in the median, and by about 0.3 e at most, in perchlorates, where our DFT code's match a calculation with all the electrons."}, "notes": ["A Bader charge is not an oxidation state: in a salt it's usually smaller, and in an alloy it also counts how the atoms share the space.", "Our own script averages the atoms' charges, and gives any maximum of the density on a bond between two like atoms of a non-metal or metalloid to those atoms.", "Electrons between the atoms, as in an electride, count as an atom's unless the density has a maximum there.", "The remaining notes are on the crystal's structure and ground state.", "r²SCAN can give a metal moments that are too large, or that the real one lacks, and can choose the wrong order."], "caution": "The crystal's structure or ground state is in some doubt; see the notes after the results.", "structure": {"cell": {"a": 8.955, "b": 5.091, "c": 4.952}, "sites": [["Zr", "4c", 0, 0.2035, 0.25], ["Ag", "8g", 0.1716, 0.6925, 0.25]], "relaxed_in": "r²SCAN", "starting_structure": "a calculated one from the Alexandria database"}, "values": {"mean_charges_e": {"Zr": 1.39, "Ag": -0.69}, "mean_basin_volumes_Å3": {"Zr": 15.8, "Ag": 20.3}}, "ground_state": {"method": "r²SCAN", "program": "our DFT code", "energy_above_hull_meV_per_atom": 27, "magnetic_order": "antiferromagnetic"}, "notes_on_the_results": {"notes": ["The remaining notes are on the crystal's structure and ground state.", "Another structure of this formula, one from Alexandria in space group P6/mmm, lies 7 meV per atom below the crystal."]}, "run_times": {"this_property": ["Our DFT code, r²SCAN single point with Bader charges (12 atoms, 400 k-points, spin-polarised): 21 s on 16 vCPUs (AMD EPYC)."]}}